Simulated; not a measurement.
{"formula": "Li2BeBr4", "space_group": "I-42m", "property": "band gap", "method": {"name": "HSE06, without phonons or spin–orbit coupling, but for the values that name the coupling", "program": "dft"}, "notes": ["The change that spin–orbit coupling makes to the gap is from HSE06 made self-consistent with it."], "caution": "The crystal's structure or ground state is in some doubt; see the notes after the results.", "structure": {"cell": {"a": 6.202, "c": 9.351}, "sites": [["Li", "4c", 0, 0.5, 0], ["Be", "2a", 0, 0, 0], ["Br", "8i", 0.2093, 0.2093, 0.1297]], "relaxed_in": "r²SCAN+rVV10", "starting_structure": "a calculated one from the Alexandria database"}, "values": {"band_gap_eV": 6.25, "gap_type": "direct", "valence_top_at": "Γ", "conduction_bottom_at": "Γ", "least_direct_gap_eV": 6.25, "band_gap_with_spin_orbit_eV": 6.13, "least_direct_gap_with_spin_orbit_eV": 6.13}, "ground_state": {"method": "r²SCAN+rVV10", "program": "dft", "energy_above_hull_meV_per_atom": 33, "band_gap_eV": 5.65, "magnetic_order": "none"}, "notes_on_the_results": {"notes": ["The remaining notes are on the crystal's structure and ground state.", "The crystal's relaxation moved far from the starting structure.", "The crystal lies 33 meV per atom above another structure of this formula, one built by analogy in space group Pnma."], "on_the_method": {"known_error": "In our tests on 19 halides to which it gave over 6 eV, HSE06 was 2 eV narrower than the measured gap on average."}}, "run_times": {"this_property": ["HSE06 single point with band energies (7 atoms, 3×3×3 k-mesh, bands at 6 k-points): 7 s on 16 vCPUs (Intel Xeon).", "r²SCAN+SOC single point with band energies (7 atoms, 75 k-points, with a search for the band edges over many further k-points): 10 s on 16 vCPUs (Intel Xeon).", "HSE06+SOC single point (7 atoms, 3×3×3 k-mesh): 18 s on 16 vCPUs (Intel Xeon).", "r²SCAN single point, 2 runs (7 atoms): 5 s (75 k-points) and 6 s (200 k-points) on 4 vCPUs (Intel Xeon).", "r²SCAN single point with band energies, 2 runs (7 atoms, 75 k-points): 5 s (bands at 3 k-points) and 10 s (bands at 59 k-points) on 4 vCPUs (Intel Xeon).", "Together these used 11 vCPU-minutes."]}}